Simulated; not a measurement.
{"formula": "Sr2Ag2IrO6", "space_group": "C2/m", "property": "electric field gradients and quadrupole couplings", "method": {"name": "r²SCAN", "program": "dft", "known_error": "These runs use the DFT code's usual PAW data, as the ground state did."}, "notes": ["The gradients are for atoms at rest. Vzz is the tensor's principal value of largest size. A coupling is the size of eQVzz/h, for the isotope's tabulated quadrupole moment Q (Stone, IAEA, INDC(NDS)-0833, 2021). A site's number counts its element's sites in the structure's order.", "Spin–orbit coupling is left out, which can move the gradients at and beside Ir. In our tests it moved some heavy elements' by next to nothing, and Bi's in Bi₂Se₃ by over half.", "The gradients are those of the magnetic state, whose order, uneven filling of the orbitals or slight distortion can give a site a gradient or an asymmetry that the structure's symmetry forbids. Where it makes a site's atoms differ, the largest is given. An NQR line leaves out the hyperfine field of that order, which would split it.", "The gradient at Ir depends on how its open d shell is filled, which spin–orbit coupling, left out here, can change. In our tests on four salts of Fe with nearly degenerate d orbitals, the splittings were mostly 1.6 to 3 times too large.", "The remaining notes are on the crystal's structure and ground state.", "The magnetic orders were compared without spin–orbit coupling, which is strong on Ir, and can change which is lowest.", "r²SCAN can choose the wrong magnetic order, or give one to a crystal that really has none."], "caution": "The crystal's structure or ground state is in some doubt; see the notes after the results.", "values": {"sites": {"Ag": {"Vzz_1e21_V_per_m2": -20.4, "asymmetry": 0.16}, "Sr": {"Vzz_1e21_V_per_m2": 7.08, "asymmetry": 0.1, "isotope": "87Sr", "quadrupole_coupling_size_MHz": 52.2, "highest_NQR_line_MHz": 8.69}, "Ir": {"Vzz_1e21_V_per_m2": -29.5, "asymmetry": 0.19, "Vzz_axis": "towards a neighbouring O", "isotope": "191Ir", "quadrupole_coupling_size_MHz": 582, "highest_NQR_line_MHz": 292}, "O1": {"Vzz_1e21_V_per_m2": 4.56, "asymmetry": 0.43, "isotope": "17O", "quadrupole_coupling_size_MHz": 2.82, "highest_NQR_line_MHz": 0.819}, "O2": {"Vzz_1e21_V_per_m2": 8.74, "asymmetry": 0.57, "isotope": "17O", "quadrupole_coupling_size_MHz": 5.41, "highest_NQR_line_MHz": 1.54}}}, "structure": {"cell": {"a": 6.068, "b": 10.602, "c": 6.169, "beta": 94.2}, "sites": [["Ag", "4g", 0, 0.1373, 0], ["Sr", "4h", 0, 0.335, 0.5], ["Ir", "2c", 0, 0, 0.5], ["O", "4i", 0.2745, 0, 0.6667], ["O", "8j", 0.1184, 0.1361, 0.3233]], "relaxed_in": "r²SCAN", "starting_structure": "a calculated one from the Alexandria database"}, "ground_state": {"method": "r²SCAN", "program": "dft", "energy_above_hull_meV_per_atom": 102, "magnetic_order": "antiferromagnetic"}, "notes_on_the_results": {"notes": ["By Löwdin's projections in the DFT code, Ir's d orbitals hold 6.56 electrons, and dxy + dx²−y² − (dxz + dyz)/2 − dz² is 0.00, with z along the axis of Vzz. These counts move charge from anions to cations, so they compare only between sites with like neighbours, and to about 0.03 electron. A positive imbalance makes Vzz more positive, but uneven p orbitals, which aren't counted, often outweigh it.", "The gradient at Ir is less sure than the known error says.", "The remaining notes are on the crystal's structure and ground state.", "Without a U, the gap in r²SCAN of a compound with moments on an open d shell can be several times too narrow."]}, "run_times": {"this_property": ["r²SCAN single point with electric field gradients (22 atoms, 256 k-points, spin-polarised): 78 s on 16 vCPUs (Intel Xeon).", "r²SCAN single point (22 atoms, 256 k-points, spin-polarised): 59 s on 16 vCPUs (AMD EPYC).", "Together these used 37 vCPU-minutes."]}}